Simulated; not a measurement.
{"molecule": "IrH(PF3)4", "what": "The cross section and rate for the ionisation of hydridotetrakis(trifluorophosphine)iridium by electrons, with its polarisability, in the gas", "formula": "HF12IrP4", "ligands": {"PF3": "trifluorophosphine"}, "about": "Each species is calculated as one molecule in vacuum, in its lowest form found. Molecules are chosen to fill series, and some have never been made.", "series": ["The ions of MH(PF3)4, in the gas", "The ions of IrH(PF3)ₙ, in the gas"], "method": {"structure": "The lowest form found of the neutral, a singlet, from starts that the learned potential OrbMol-v2 proposed. It was relaxed in ωB97X-D3(BJ), in PySCF.", "cross_section": "The binary-encounter-Bethe (BEB) model of Kim and Rudd (Phys. Rev. A 50, 3954), a formula with no fitted constant, on the binding and kinetic energies of Hartree–Fock orbitals from PySCF 2.15.1. Those are in def2-TZVP. The level with the largest share (98%) of the orbital that ωB97X-D3(BJ)'s ion lacks is moved to ωB97M-V's vertical ionisation energy, as is any that lies above that, and the others keep Hartree–Fock's energies, which are often too deep. The rates depend strongly on those levels, so they're rougher than the peak. It's the total over all the ions that a collision gives, but leaves out excitation followed by autoionisation. Orbitals of like energies are listed together. Atoms beyond Ne have that basis uncontracted, and SBKJC core potentials, after Huo and Kim (Chem. Phys. Lett. 319, 576). Ionisation from those cores is left out.", "on_G₀W₀'s_levels": "The same sum, on ωB97X-D3(BJ)'s orbitals in that basis, with their binding energies from PySCF's G₀W₀ (density-fitted, by analytic continuation), and with no level moved. Each estimates a band of the photoelectron spectrum, without spin–orbit coupling, though beyond about 20 eV a real band often breaks up into satellites. Levels that DFT puts deeper than 40 eV only keep DFT's energies, and are marked so. A level's make-up is Löwdin's, in the free atoms' orbitals.", "dipole_and_polarisability": "ωB97M-V without its VV10 term, in PySCF, with all electrons in x2c-TZVPPall and diffuse functions. The polarisability is the electronic part alone, from the dipole in small static fields."}, "checks_against_measurements": ["On 1 measured peak cross section of a transition metal's compound, BEB on Hartree–Fock's levels is off by 0.30 Å² (2.0%), but that is too few to judge. BEB on G₀W₀'s levels is off by 9.7%.", "The rates, and the cross sections away from the peak, aren't checked.", "On 23 measured first photoelectron bands of transition metals' compounds (mostly closed shells), G₀W₀ is off by a mean of 0.25 eV (2.6%) and at most 0.7 eV, which passes the limit of 5% that was set beforehand. Their deeper levels aren't checked.", "On 16 measured polarisabilities (of hydrides, halides, three metallocenes and OsO4), ωB97M-V is off by a mean of 0.31 Å³ (3.6%), which passes the limit of 6% that was set beforehand, as do its trends. It had no case like this one, so this counts as unchecked."], "vertical_ionisation_energy_eV": {"ωB97M-V": 9.45, "PBE0-D3(BJ)": 9.36, "r²SCAN-D4": 9.18, "B2GP-PLYP-D3(BJ)": 9.61}, "Hartree–Fock_orbitals_[binding_eV,kinetic_eV,electrons]": [[10.3, 44.3, 4, "moved to the ionisation energy"], [13.0, 31.4, 2], [13.4, 53.6, 4], [16.1, 51.9, 4], [16.5, 49.2, 2], [18.0, 52.5, 2], [18.7, 90.7, 8], [19.1, 88.8, 12], [19.5, 87.9, 4], [20.3, 81.7, 12], [20.7, 81.8, 4], [21.6, 68.0, 6], [22.1, 74.8, 12], [22.5, 59.8, 2], [22.6, 74.6, 4], [25.7, 62.7, 6], [26.3, 59.1, 2], [45.2, 104.6, 16], [46.7, 92.5, 8], [68.2, 59.9, 6], [115.6, 45.8, 2], [717.4, 1013.4, 24]], "BEB_cross_section_Å²": {"10 eV": 0.132, "12 eV": 0.64, "15 eV": 1.62, "20 eV": 3.84, "30 eV": 10.9, "50 eV": 19.1, "70 eV": 22.6, "100 eV": 24.2, "200 eV": 22.0, "500 eV": 14.5, "1000 eV": 9.19}, "its_peak": {"eV": 110, "Å²": 24.2}, "BEB_rate_coefficient_for_Maxwellian_electrons_m³_per_s": {"kT = 2 eV": {"value": 3.2e-16, "with_the_methods'_highest_and_lowest_ionisation_energies": [2.9e-16, 3.7e-16]}, "kT = 3 eV": {"value": 2.4e-15, "with_the_methods'_highest_and_lowest_ionisation_energies": [2.3e-15, 2.7e-15]}, "kT = 5 eV": {"value": 1.7e-14, "with_the_methods'_highest_and_lowest_ionisation_energies": [1.7e-14, 1.8e-14]}, "kT = 10 eV": {"value": 1.1e-13, "with_the_methods'_highest_and_lowest_ionisation_energies": [1.1e-13, 1.1e-13]}}, "on_G₀W₀'s_levels": {"G₀W₀_levels_[binding_eV,kinetic_eV,electrons,make-up]": [[9.3, 48.8, 4, "36% Ir 5d, 25% P 3p"], [11.4, 55.4, 4, "84% Ir 5d"], [12.0, 39.1, 2, "40% H 1s"], [14.1, 60.3, 4, "40% Ir 5d, 37% F 2p"], [14.9, 60.4, 2, "42% F 2p, 35% Ir 5d"], [16.0, 93.1, 6, "100% F 2p"], [16.2, 73.1, 4, "74% F 2p"], [16.4, 89.8, 12, "97% F 2p"], [16.9, 87.1, 4, "95% F 2p"], [17.6, 81.8, 12, "98% F 2p"], [18.0, 81.8, 4, "98% F 2p"], [18.9, 62.7, 6, "71% F 2p"], [19.6, 75.4, 12, "82% F 2p"], [19.7, 53.8, 2, "59% F 2p, 26% P 3p"], [20.1, 74.4, 4, "80% F 2p"], [22.8, 62.7, 6, "56% F 2p, 25% P 3s"], [23.1, 56.2, 2, "48% F 2p, 27% P 3s"], [38.6, 105.3, 16, "88% F 2s"], [40.1, 89.9, 8, "75% F 2s"], [61.1, 60.4, 6, "98% Ir 5p", "DFT's"], [104.2, 46.8, 2, "95% Ir 5s", "DFT's"], [675.4, 1012.8, 24, "100% F 1s", "DFT's"]], "BEB_cross_section_Å²": {"10 eV": 0.152, "12 eV": 0.72, "15 eV": 2.1, "20 eV": 5.9, "30 eV": 14.9, "50 eV": 24.2, "70 eV": 27.9, "100 eV": 29.3, "200 eV": 26.2, "500 eV": 17.0, "1000 eV": 10.7}, "its_peak": {"eV": 103, "Å²": 29.4}, "BEB_rate_coefficient_for_Maxwellian_electrons_m³_per_s": {"kT = 2 eV": 4e-16, "kT = 3 eV": 3.3e-15, "kT = 5 eV": 2.4e-14, "kT = 10 eV": 1.5e-13}, "agreement": "Its first level, at 9.33 eV, is 2% below ωB97M-V's vertical ionisation energy without its spin–orbit shift. Its peak is 21% above that on Hartree–Fock's levels, and its rate at kT = 3 eV is 35% above theirs."}, "in_ωB97M-V": {"dipole_moment_D": 0.46, "mean_polarisability_Å³": 19.4}, "atoms_in_ωB97X-D3(BJ)_Å": "Ir 0.000 0.000 0.000; H 0.907 -0.556 -1.238; F -2.776 0.612 1.615; P -1.230 0.749 1.693; F -1.144 2.253 2.075; F -1.009 0.135 3.104; F 3.025 -0.539 1.124; P 1.965 0.567 0.826; F 2.897 1.509 0.001; F 2.029 1.319 2.195; F -1.977 2.314 -1.200; P -0.882 1.264 -1.579; F 0.046 2.191 -2.422; F -1.621 0.588 -2.776; F -1.282 -2.778 -1.136; P -0.640 -2.108 0.118; F 0.415 -3.219 0.413; F -1.712 -2.524 1.177", "run_times": ["ωB97X-D3(BJ) relaxations of a neutral species, with its vibrations, and its single points in four functionals and with spin–orbit coupling, and its ions at that structure, its Hartree–Fock orbitals and its dipole in small fields, in PySCF (18 atoms): 2,886 s on 32 vCPUs (Intel Xeon).", "ωB97X-D3(BJ) single points of a neutral and its cation, with the neutral's Hartree–Fock orbitals and G0W0 levels, in PySCF (18 atoms): 1,083 s on 32 vCPUs (AMD EPYC)."]}